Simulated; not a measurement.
{"formula": "CoIn", "space_group": "P6/mmm", "property": "band gap", "method": {"name": "HSE06, without phonons or spin–orbit coupling", "program": "dft", "known_error": "In our tests HSE06 closed several narrow gaps, of up to 0.3 eV, and an optical one of 0.75 eV. A zero can also be false where the real crystal has a lower symmetry."}, "notes": ["The remaining notes are on the crystal's structure and ground state.", "r²SCAN puts the magnetic metals Cr, Fe and Co too low in energy beside many of their compounds, so one that has been made can seem unstable, most of all where that element is among its competing phases.", "r²SCAN can give a metal moments that are too large, or that the real one lacks, and can choose the wrong order."], "values": {"band_gap_eV": 0.0}, "structure": {"cell": {"a": 5.207, "c": 4.535}, "sites": [["Co", "3f", 0.5, 0, 0], ["In", "1a", 0, 0, 0], ["In", "2d", "1/3", "2/3", 0.5]], "relaxed_in": "r²SCAN", "starting_structure": "a calculated one from the Alexandria database"}, "ground_state": {"method": "r²SCAN", "program": "dft", "energy_above_hull_meV_per_atom": 25, "band_gap_eV": 0.0, "magnetic_order": "ferromagnetic"}, "notes_on_the_results": {"notes": ["Neither spin has a gap at the Fermi level in HSE06."]}, "run_times": {"this_property": ["HSE06 single point with band energies (6 atoms, 150 k-points, bands at 7 k-points, spin-polarised): 29 s on 16 vCPUs (AMD EPYC).", "HSE06 single point (6 atoms, 150 k-points, spin-polarised): 24 s on 16 vCPUs (AMD EPYC).", "Together these used 14 vCPU-minutes."]}}